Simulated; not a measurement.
{"formula": "YAgTe2", "space_group": "P-42_1m", "property": "infrared spectrum", "method": {"name": "r²SCAN+rVV10, from the harmonic vibrations at Γ and the Born charges, with the response to a field in r²SCAN", "program": "dft", "known_error": "In our tests of r²SCAN on 200 measured infrared and Raman lines of 41 crystals, half of the frequencies were within 1.6% and nine in ten within 7%, soft ones worst, but no intensity was compared with a measurement."}, "notes": ["By symmetry, the optical modes are 3A1 + 2B1, seen in Raman spectra alone; 3B2 + 6E, seen in both Raman and infrared spectra; and A2, seen in neither.", "Only a few kinds of bond are examined in naming a mode's motion, so it may also stretch others.", "The lines are at their harmonic, transverse frequencies. Stability away from Γ wasn't calculated. Intensities are areas, averaged over directions and for a mole of the formula as it's written. A relative one has the largest as 100, and is null where symmetry forbids the line. Brackets give the direction of the field that is absorbed. Only the main shares of the kinetic energy are given.", "The values leave out spin–orbit coupling.", "The remaining notes are on the crystal's structure and ground state.", "r²SCAN+rVV10 puts Cu's and Ag's filled d levels too high, so such a compound's gap is typically 0.6 to 1.1 eV too narrow, and can close."], "caution": "The crystal's structure or ground state is in some doubt; see the notes after the results.", "structure": {"cell": {"a": 7.114, "c": 4.633}, "sites": [["Ag", "2a", 0, 0, 0], ["Y", "2c", 0, 0.5, 0.2001], ["Te", "4e", 0.2026, 0.7026, 0.7129]], "relaxed_in": "r²SCAN+rVV10", "starting_structure": "a calculated one from the Materials Project"}, "values": {"infrared_active_lines": 9, "strongest_line_cm-1": 165, "its_intensity_km_per_mol": 344, "total_intensity_km_per_mol": 989, "highest_polar_longitudinal_frequency_cm-1": 197, "lines": [{"frequency_cm-1": 40, "symmetry": "B1", "relative_intensity": null, "raman_active": true, "kinetic_energy": "Ag 68%, Te 32%"}, {"frequency_cm-1": 43, "symmetry": "E (⊥ c)", "relative_intensity": 2, "raman_active": true, "kinetic_energy": "Ag 42%, Te 35%, Y 24%"}, {"frequency_cm-1": 64, "symmetry": "A1", "relative_intensity": null, "raman_active": true, "kinetic_energy": "Te 57%, Y 43%"}, {"frequency_cm-1": 68, "symmetry": "E (⊥ c)", "relative_intensity": 0, "raman_active": true, "kinetic_energy": "Ag 78%, Te 20%"}, {"frequency_cm-1": 77, "symmetry": "B2 (∥ c)", "relative_intensity": 0, "raman_active": true, "kinetic_energy": "Ag 75%", "motion": "stretches Ag–Te"}, {"frequency_cm-1": 80, "symmetry": "B1", "relative_intensity": null, "raman_active": true, "kinetic_energy": "Te 68%, Ag 32%", "motion": "stretches Ag–Te"}, {"frequency_cm-1": 110, "symmetry": "E (⊥ c)", "relative_intensity": 17, "raman_active": true, "kinetic_energy": "Te 69%, Ag 24%", "motion": "stretches Ag–Te"}, {"frequency_cm-1": 110, "symmetry": "A2", "relative_intensity": null, "raman_active": false, "kinetic_energy": "Te 100%", "motion": "stretches Ag–Te"}, {"frequency_cm-1": 113, "symmetry": "E (⊥ c)", "relative_intensity": 28, "raman_active": true, "kinetic_energy": "Te 64%, Ag 28%", "motion": "stretches Ag–Te"}, {"frequency_cm-1": 131, "symmetry": "A1", "relative_intensity": null, "raman_active": true, "kinetic_energy": "Te 100%", "motion": "stretches Y–Te"}, {"frequency_cm-1": 139, "symmetry": "B2 (∥ c)", "relative_intensity": 74, "raman_active": true, "kinetic_energy": "Y 56%, Te 44%", "motion": "stretches Y–Te"}, {"frequency_cm-1": 149, "symmetry": "A1", "relative_intensity": null, "raman_active": true, "kinetic_energy": "Y 57%, Te 43%", "motion": "stretches Y–Te"}, {"frequency_cm-1": 154, "symmetry": "B2 (∥ c)", "relative_intensity": 21, "raman_active": true, "kinetic_energy": "Te 85%", "motion": "stretches Y–Te"}, {"frequency_cm-1": 155, "symmetry": "E (⊥ c)", "relative_intensity": 44, "raman_active": true, "kinetic_energy": "Y 75%, Te 22%", "motion": "stretches Y–Te"}, {"frequency_cm-1": 165, "symmetry": "E (⊥ c)", "relative_intensity": 100, "raman_active": true, "kinetic_energy": "Y 65%, Te 34%", "motion": "stretches Y–Te"}]}, "ground_state": {"method": "r²SCAN+rVV10", "program": "dft", "energy_above_hull_meV_per_atom": 2, "magnetic_order": "none"}, "notes_on_the_results": {"notes": ["The Born charges, as means over directions and each element's atoms, are 1.01 for Ag, 4.30 for Y and −2.66 for Te. A line's dipole needn't follow from the mean Born charges, since their principal values run from −3.61 to −1.75 for Te.", "The remaining notes are on the crystal's structure and ground state.", "Only estimates put some other structures of this formula higher, so one may still be lower. They rest on stored DFT results in the DFT code's r²SCAN, shifted by a fit to the scale of the DFT code's r²SCAN+rVV10. Only the shift depends on structures that a learned potential relaxed."]}, "run_times": {"this_property": ["r²SCAN+rVV10 finite-difference Γ-point phonons with their ground state (8 atoms, 90 k-points): 28 s on 16 vCPUs (AMD EPYC).", "r²SCAN DFPT permittivity and Born charges with their ground state (8 atoms, 90 k-points, further k-points of its own for the field's response): 39 s on 16 vCPUs (AMD EPYC).", "Together these used 18 vCPU-minutes."]}}